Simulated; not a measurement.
{"formula": "Cs2NaNpF6", "space_group": "Fm-3m", "property": "Mössbauer parameters", "of": {"nucleus": "237Np"}, "method": {"name": "r²SCAN", "program": "dft", "known_error": "In our tests its isomer shifts missed 6 measured ones by 6 mm/s on average, of a range of 92."}, "notes": ["The parameters are for atoms at rest. They are calculated with harder PAW data than usual. Velocities are for the γ ray of 59.54 keV. They are calculated without the U, on the structure and in the magnetic order that r²SCAN+U gave. The coupling is eQVzz, for the ground level's tabulated quadrupole moment Q of +3886 mb (Stone, IAEA, INDC(NDS)-0833, 2021).", "The isomer shift is against NpAl₂, from the density at the nucleus by a straight line that is fitted to the measured shifts of 6 sites. So few sites, of which only one is in a metal, make the known error itself unsure. The one of Np(VI) was missed by 16 mm/s when it was left out of the fit. We haven't compared this nucleus's calculated couplings with measured ones.", "Spin–orbit coupling is left out, which can move the gradients at and beside Np. In our tests it moved some heavy elements' by next to nothing, and Bi's in Bi₂Se₃ by over half.", "The gradients are those of the magnetic state, whose order, uneven filling of the orbitals or slight distortion can give a site a gradient or an asymmetry that the structure's symmetry forbids.", "The remaining notes are on the crystal's structure and ground state.", "The ground state's moments on neptunium are the spins alone, without the orbital moments that spin–orbit coupling brings. The real moments on neptunium, and their order, may be quite different, or they may vanish.", "With spin–orbit coupling a gap in r²SCAN+U is usually too narrow, so it needn't be nearer the real one than the gap without.", "r²SCAN+U can choose the wrong magnetic order, or give one to a crystal that really has none."], "caution": "The crystal's structure or ground state is in some doubt; see the notes after the results.", "values": {"sites": {"Np": {"isomer_shift_mm_per_s": 34, "quadrupole_coupling_mm_per_s": null}}}, "structure": {"cell": {"a": 9.224}, "sites": [["Cs", "8c", 0.25, 0.25, 0.25], ["Na", "4a", 0, 0, 0], ["Np", "4b", 0.5, 0.5, 0.5], ["F", "24e", 0.25, 0, 0]], "relaxed_in": "r²SCAN+U (U = 1 eV on Np)", "starting_structure": "a calculated one from the Alexandria database"}, "ground_state": {"method": "r²SCAN+U", "program": "dft", "energy_above_hull_meV_per_atom": 6, "magnetic_order": "ferromagnetic", "kind_of_order_is_decided_in_this_method": false}, "notes_on_the_results": {"notes": ["At Np the calculation gives a quadrupole coupling eQVzz of −38.63 mm/s, from Vzz = −19.7 along ⟨111⟩ and η = 0, with Vzz in 10²¹ V/m².", "No quadrupole coupling is given as a value, since the f shell may be partly filled, and this calculation can't be relied on for which of its orbitals are filled.", "No hyperfine field is given, since at Np it usually comes mostly from the 5f electrons' orbital moment, which needs spin–orbit coupling.", "The structure's symmetry would allow no gradient at Np, but the ordered orbitals break that symmetry.", "The remaining notes are on the crystal's structure and ground state.", "The magnetic order is undecided, since the lowest states are too close to rank with confidence.", "The gap depends on the order: in r²SCAN+U and on the same k-points, another state, with opposed spins and no net moment, has a gap that is 0.07 eV wider.", "An order of the f orbitals strains the crystal by up to 0.9% and shifts atoms by up to 0.05 Å, which is averaged out in the structure that is given.", "The electrons with a U may settle in several states, and this is the lowest that a search found in this cell."]}, "run_times": {"this_property": ["r²SCAN single point, 2 runs (10 atoms, spin-polarised): 26 s (4×4×4 k-mesh) and 66 s (6×6×6 k-mesh) on 4 vCPUs (Intel Xeon).", "r²SCAN single point with electric field gradients (10 atoms, 6×6×6 k-mesh, spin-polarised, 800 eV cutoff): 3.4 min on 4 vCPUs (Intel Xeon).", "Together these used 20 vCPU-minutes."]}}